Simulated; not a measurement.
{"material": "amorphous SiO₂/largely crystalline HfO₂ with an oxide layer of 50% Ca and 50% Sr", "family": "dipole layers between amorphous silica and largely crystalline hafnia", "design": {"dopant": "Sr", "codopant": "Ca", "share": 50}, "added_cations_1e14_per_cm2": {"Ca": 3.63, "Sr": 3.63}, "method": "Learned potentials made this structure. NEP89 quenched the two films, and PET-MAD relaxed them, and then, with every mass set to 25 u, melted the middle of the stack at 5000 K, held it at 3200 K for 4.5 ps, cooled it to 1400 K in 9 ps and then to 100 K, and relaxed it. r²SCAN at 500 eV (PAW, Γ point, dipole correction) then relaxed it for up to 12 steps, towards 0.12 eV/Å. Atoms tagged 0 stayed where the potentials put them, and those tagged 2 moved as one body. The undoped stacks' and crystalline oxides' values were calculated beforehand in the DFT code, with the same PAW files. A threshold shift is the vacuum step of a blank, which is the same stack with a layer of HfO₂, less this stack's.", "check_against_measurements": "This method missed its check: for six elements, differences between mean shifts were 0.32 V off, where 0.25 was allowed and predicting no change gives 0.44. That supports a large change's direction, and not its size. The other quantities are unchecked. No measured shift was compared for Ca. Measured with Sr alone, in other stacks: the most negative of five caps of unknown dose (Kirsch et al., Applied Physics Letters, 2008), whose shifts were 0.25 to 0.6 V in size (Sivasubramani et al., VLSI Symposium 2007).", "limits": "There is no silicon channel, gate metal or fixed charge, and the layer was put at the interface by hand. The potentials have no explicit long-range electrostatics. PET-MAD's energies favour large dipoles more than r²SCAN's do, so it probably exaggerates differences between layers. The slab's free faces can set its gap. The melt's height is fixed by an assumed volume for each oxide, which the added thickness mostly repeats.", "note": "This is one small glass. Its step scatters from glass to glass by 0.6 to 1.2 V, depending on the layer, so only the mean of many is a prediction. A state's shares are as the DFT code divides it among the atoms, and another division would give other shares.", "zero_of_the_shifts": "The blank only adds HfO₂ to HfO₂, which should shift nothing, yet its vacuum step lies 0.26 ± 0.05 V from that of the stack with no layer, for an unknown cause. So the zero of these shifts is unsure by about that much, and those from the blank were mostly more negative than the measured ones.", "threshold_shift_of_all_cells_V": {"mean": -1.178, "standard_error": 0.075, "cells": 127, "mean_from_the_stack_with_no_layer": -0.917}, "r2SCAN": {"vacuum_step_hafnia_less_silica_eV": 0.55, "slab_gap_eV": 3.366, "highest_filled_state_shares": {"Si": 0.0, "O": 0.93, "Hf": 0.05, "Ca": 0.02, "Sr": 0.0}, "lowest_empty_state_shares": {"Si": 0.27, "O": 0.68, "Hf": 0.0, "Ca": 0.01, "Sr": 0.04}, "threshold_shift_V": -2.077, "largest_force_left_eV_per_angstrom": 0.077, "dopants": {"Ca": {"effective_coordination_number": 4.66, "oxygen_bond_angstrom": 2.33, "share_of_its_oxygens_on_Si": 0.72, "share_of_its_oxygens_on_Hf": 0.39}, "Sr": {"effective_coordination_number": 4.55, "oxygen_bond_angstrom": 2.489, "share_of_its_oxygens_on_Si": 0.67, "share_of_its_oxygens_on_Hf": 0.43}}, "Si_O_Si_bridges": 41, "oxygens_on_one_Si": 14, "O_O_bonds": 0}, "structure_from_the_learned_potentials": {"cell_angstrom": [10.5, 10.5, 29.0], "elements": "Si Si O O Si O Si O Si Si O O O O O O Si O O Si O O Si O O O O O Si O O O O Si O O Si Si O O Si O Si Si O O Si Si O O O O O O Si O O O O O O O Si O O Si O Si Si O O Si O O O Hf Hf O Hf Hf O Hf Hf O O O O O O Hf O O O O O O O O O Hf Hf O O O Hf Hf O O O Hf O O O O Hf O Hf O O Hf Hf O Hf Hf Hf Hf O O O O O Hf O Hf O O O O O Hf O O O Hf O Ca Sr Ca O Sr Ca O O Ca O Sr O Sr O O", "tags": "1010111100011110001000011011000000011001111000111010100111000110000100011122122211121221221112212221211211121222212111221211212111222211212111221111111111111111", "positions_angstrom": [[1.218, 2.926, 12.024], [3.743, 7.962, 6.229], [8.018, 9.949, 12.66], [6.683, 7.696, 8.124], [6.86, 6.905, 12.028], [1.127, 7.75, 9.608], [7.079, 9.19, 13.804], [2.733, 5.638, 9.317], [7.82, 4.75, 7.282], [2.595, 2.684, 7.558], [5.491, 1.182, 6.395], [9.906, 2.339, 15.245], [6.89, 3.692, 14.668], [6.072, 10.35, 14.328], [6.434, 9.924, 10.384], [7.615, 5.301, 8.8], [2.109, 6.927, 8.538], [10.08, 1.79, 8.395], [6.134, 6.715, 10.551], [6.416, 6.373, 9.008], [4.412, 10.348, 8.357], [3.906, 3.559, 7.878], [4.159, 0.345, 6.821], [9.236, 9.306, 10.42], [0.741, 0.086, 14.509], [9.396, 4.462, 7.118], [5.117, 2.313, 12.633], [4.343, 1.13, 10.57], [6.806, 7.455, 6.512], [1.114, 6.364, 7.406], [6.284, 1.548, 8.892], [2.072, 2.208, 8.995], [2.573, 7.153, 5.377], [4.028, 4.717, 8.998], [5.128, 5.672, 8.346], [0.497, 1.806, 10.958], [10.419, 8.878, 9.391], [6.64, 1.864, 7.326], [7.368, 5.939, 6.256], [2.756, 2.969, 11.577], [1.369, 9.078, 14.674], [6.171, 8.236, 12.763], [8.013, 10.238, 11.037], [9.496, 8.738, 6.584], [3.752, 9.564, 5.929], [1.523, 3.654, 6.885], [0.855, 1.669, 14.948], [0.784, 1.327, 9.447], [4.672, 3.912, 10.287], [0.493, 5.216, 5.189], [8.427, 6.906, 11.827], [6.892, 3.44, 7.049], [0.414, 4.273, 11.772], [9.544, 8.254, 8.145], [1.056, 6.641, 5.814], [8.189, 1.299, 10.945], [2.856, 8.895, 14.045], [0.85, 10.226, 9.225], [3.296, 7.754, 7.793], [2.926, 1.389, 6.668], [8.011, 1.134, 6.929], [1.323, 2.365, 13.528], [4.301, 2.667, 11.316], [10.473, 7.84, 5.632], [5.292, 7.533, 5.896], [9.605, 1.288, 6.901], [10.063, 10.273, 6.519], [5.391, 0.403, 9.561], [0.107, 3.94, 6.181], [7.954, 8.522, 6.042], [10.096, 2.412, 5.792], [7.56, 4.694, 13.554], [2.56, 5.968, 16.445], [8.036, 5.437, 16.718], [1.883, 3.989, 21.994], [8.602, 0.488, 23.376], [7.183, 2.123, 18.552], [4.601, 7.494, 21.801], [3.356, 0.49, 23.385], [6.016, 2.24, 22.275], [1.704, 8.973, 16.288], [1.404, 9.293, 18.196], [1.908, 2.21, 18.258], [9.853, 3.992, 21.79], [7.259, 2.029, 16.488], [9.852, 0.491, 21.794], [4.652, 2.244, 23.752], [5.348, 9.244, 20.059], [4.601, 0.494, 21.798], [0.769, 5.74, 22.276], [0.528, 5.747, 20.151], [8.542, 2.328, 20.166], [0.607, 2.227, 20.091], [9.85, 7.492, 21.791], [1.882, 7.492, 21.996], [5.445, 0.956, 17.968], [9.9, 2.243, 23.75], [7.46, 9.241, 23.8], [7.459, 5.736, 23.805], [7.036, 5.943, 18.316], [6.016, 9.24, 22.278], [5.818, 5.819, 20.131], [5.473, 7.264, 17.814], [2.209, 2.241, 23.811], [9.666, 7.271, 19.637], [9.69, 0.67, 19.711], [3.407, 3.591, 17.833], [2.21, 9.241, 23.81], [0.185, 9.2, 19.999], [3.354, 7.491, 23.387], [7.131, 0.49, 21.984], [4.602, 3.998, 21.8], [1.881, 0.491, 21.997], [2.851, 7.92, 18.646], [0.769, 2.24, 22.279], [5.798, 2.233, 20.177], [8.501, 3.526, 16.015], [8.525, 5.535, 19.68], [9.901, 9.237, 23.75], [8.605, 7.487, 23.377], [9.818, 3.921, 19.652], [7.458, 2.238, 23.799], [4.471, 0.615, 19.651], [4.52, 7.398, 19.63], [0.768, 9.24, 22.279], [1.888, 5.76, 18.205], [7.132, 3.99, 21.985], [8.928, 5.233, 14.297], [7.931, 3.744, 12.327], [3.258, 2.279, 19.9], [7.128, 7.488, 21.992], [3.354, 3.99, 23.386], [9.9, 5.738, 23.747], [8.604, 3.988, 23.375], [8.855, 3.281, 17.977], [0.36, 0.587, 18.068], [4.651, 5.741, 23.762], [8.161, 7.731, 18.392], [2.208, 5.741, 23.806], [4.485, 3.921, 19.556], [0.822, 4.01, 18.198], [6.07, 4.006, 18.212], [4.653, 9.243, 23.756], [6.014, 5.738, 22.283], [6.413, 5.763, 13.105], [9.354, 7.077, 15.862], [4.306, 10.156, 12.74], [3.67, 7.684, 16.081], [3.34, 5.617, 19.626], [4.902, 2.808, 16.079], [10.296, 6.259, 12.747], [1.939, 1.923, 16.139], [0.351, 7.28, 17.994], [7.26, 1.785, 13.199], [7.779, 8.465, 15.032], [6.852, 9.511, 17.155], [8.052, 0.257, 18.735], [8.957, 3.48, 10.366], [2.828, 0.168, 18.568], [0.35, 7.897, 14.258]]}, "structure_after_r2SCAN": {"cell_angstrom": [10.5, 10.5, 29.0], "elements": "Si Si O O Si O Si O Si Si O O O O O O Si O O Si O O Si O O O O O Si O O O O Si O O Si Si O O Si O Si Si O O Si Si O O O O O O Si O O O O O O O Si O O Si O Si Si O O Si O O O Hf Hf O Hf Hf O Hf Hf O O O O O O Hf O O O O O O O O O Hf Hf O O O Hf Hf O O O Hf O O O O Hf O Hf O O Hf Hf O Hf Hf Hf Hf O O O O O Hf O Hf O O O O O Hf O O O Hf O Ca Sr Ca O Sr Ca O O Ca O Sr O Sr O O", "tags": "1010111100011110001000011011000000011001111000111010100111000110000100011122122211121221221112212221211211121222212111221211212111222211212111221111111111111111", "positions_angstrom": [[1.106, 2.891, 12.012], [3.743, 7.962, 6.229], [7.868, 9.857, 12.67], [6.683, 7.696, 8.124], [6.65, 6.92, 12.0], [1.132, 7.756, 9.596], [6.806, 9.167, 13.745], [2.727, 5.635, 9.307], [7.82, 4.75, 7.282], [2.595, 2.684, 7.558], [5.491, 1.182, 6.395], [9.568, 2.287, 15.027], [6.566, 3.671, 14.564], [5.809, 10.361, 14.19], [6.428, 9.893, 10.326], [7.615, 5.301, 8.8], [2.109, 6.927, 8.538], [10.08, 1.79, 8.395], [5.995, 6.716, 10.504], [6.416, 6.373, 9.008], [4.412, 10.348, 8.357], [3.906, 3.559, 7.878], [4.159, 0.345, 6.821], [9.234, 9.288, 10.445], [0.359, 0.023, 14.348], [9.396, 4.462, 7.118], [4.871, 2.302, 12.71], [4.328, 1.15, 10.561], [6.806, 7.455, 6.512], [1.114, 6.364, 7.406], [6.284, 1.548, 8.892], [2.072, 2.208, 8.995], [2.573, 7.153, 5.377], [4.028, 4.717, 8.998], [5.128, 5.672, 8.346], [0.455, 1.748, 10.939], [10.407, 8.873, 9.408], [6.64, 1.864, 7.326], [7.368, 5.939, 6.256], [2.63, 3.016, 11.52], [0.978, 9.02, 14.575], [5.918, 8.246, 12.672], [7.965, 10.178, 11.069], [9.496, 8.738, 6.584], [3.752, 9.564, 5.929], [1.523, 3.654, 6.885], [0.521, 1.584, 14.833], [0.781, 1.317, 9.435], [4.62, 3.904, 10.301], [0.493, 5.216, 5.189], [8.219, 6.919, 11.824], [6.892, 3.44, 7.049], [0.234, 4.196, 11.771], [9.544, 8.254, 8.145], [1.056, 6.641, 5.814], [8.144, 1.238, 11.0], [2.49, 8.848, 13.995], [0.844, 10.215, 9.208], [3.296, 7.754, 7.793], [2.926, 1.389, 6.668], [8.011, 1.134, 6.929], [1.204, 2.278, 13.488], [4.186, 2.677, 11.331], [10.473, 7.84, 5.632], [5.292, 7.533, 5.896], [9.605, 1.288, 6.901], [10.063, 10.273, 6.519], [5.384, 0.406, 9.574], [0.107, 3.94, 6.181], [7.954, 8.522, 6.042], [10.096, 2.412, 5.792], [7.253, 4.658, 13.464], [2.046, 5.834, 16.297], [7.668, 5.332, 16.61], [1.42, 3.83, 21.864], [8.14, 0.329, 23.246], [6.761, 1.99, 18.403], [4.138, 7.335, 21.67], [2.893, 0.331, 23.255], [5.554, 2.081, 22.145], [1.243, 8.896, 16.189], [0.964, 9.144, 18.107], [1.486, 2.059, 18.172], [9.39, 3.833, 21.659], [6.881, 1.942, 16.315], [9.389, 0.332, 21.663], [4.189, 2.085, 23.622], [4.911, 9.09, 19.903], [4.139, 0.335, 21.667], [0.306, 5.581, 22.145], [0.088, 5.589, 20.013], [8.099, 2.178, 20.027], [0.165, 2.073, 19.964], [9.388, 7.332, 21.66], [1.419, 7.333, 21.865], [5.007, 0.837, 17.811], [9.437, 2.084, 23.619], [6.997, 9.082, 23.669], [6.996, 5.577, 23.674], [6.608, 5.792, 18.192], [5.554, 9.081, 22.147], [5.375, 5.665, 19.989], [5.031, 7.095, 17.683], [1.746, 2.082, 23.681], [9.225, 7.113, 19.522], [9.245, 0.522, 19.584], [2.963, 3.484, 17.721], [1.747, 9.082, 23.68], [-0.266, 9.044, 19.875], [2.891, 7.332, 23.257], [6.668, 0.331, 21.854], [4.139, 3.839, 21.67], [1.419, 0.332, 21.867], [2.434, 7.753, 18.456], [0.306, 2.081, 22.149], [5.373, 2.085, 20.031], [8.155, 3.435, 15.918], [8.084, 5.38, 19.549], [9.438, 9.078, 23.62], [8.142, 7.328, 23.246], [9.385, 3.774, 19.538], [6.995, 2.079, 23.668], [4.054, 0.47, 19.518], [4.073, 7.237, 19.503], [0.305, 9.081, 22.148], [1.452, 5.586, 18.082], [6.669, 3.831, 21.855], [8.626, 5.162, 14.206], [7.593, 3.718, 12.216], [2.833, 2.136, 19.772], [6.665, 7.329, 21.862], [2.891, 3.831, 23.256], [9.438, 5.579, 23.616], [8.142, 3.829, 23.244], [8.427, 3.155, 17.86], [-0.065, 0.438, 17.954], [4.188, 5.582, 23.631], [7.714, 7.592, 18.296], [1.746, 5.582, 23.676], [4.058, 3.782, 19.429], [0.38, 3.842, 18.069], [5.635, 3.866, 18.057], [4.19, 9.084, 23.626], [5.552, 5.579, 22.153], [6.146, 5.766, 13.025], [8.982, 7.011, 15.814], [3.94, 10.183, 12.78], [3.184, 7.557, 16.054], [2.897, 5.472, 19.508], [4.511, 2.724, 15.95], [10.058, 6.167, 12.755], [1.558, 1.765, 16.062], [-0.089, 7.129, 17.878], [7.043, 1.732, 13.226], [7.407, 8.411, 15.002], [6.37, 9.325, 17.116], [7.624, 0.129, 18.57], [8.827, 3.392, 10.395], [2.397, -0.006, 18.495], [-0.03, 7.841, 14.155]]}, "run_times": ["melt and quench of 2 cells with the learned potential PET-MAD, 64 runs (160 atoms): 1,929 to 5,325 s each on 4 vCPUs (AMD EPYC, Intel Xeon).", "r²SCAN relaxation, 127 runs (160 atoms): 106 to 887 s each on 16 vCPUs (AMD EPYC, Intel Xeon).", "HSE06 single point, 4 runs (160 atoms): 398 to 723 s each on 16 vCPUs (AMD EPYC, Intel Xeon)."]}